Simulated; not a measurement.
{"property": "capture of carriers at a defect's level", "host": "diamond", "formula": "C", "space_group": "Fd-3m", "defect": "Al on a site of C", "symbol": "Al_C", "level": "(0/-1)", "series": ["Capture at the levels of Al_C in diamond", "Capture at the (0/-1) level of Al_C in diamond, alone and with a neighbouring defect", "Capture at the (0/-1) level of defects on a site of C in diamond", "Capture at the (0/-1) level of Al on a group-IV site, in several hosts"], "method": "Every value is calculated by DFT, and not measured, in our plane-wave PAW DFT code. Each is under its method's name: the screened hybrid HSE06; DD-r²SCAN, which is r²SCAN with a share of 1/ε∞ = 0.173 of unscreened exact exchange; the middle-range hybrid HISS; or plain r²SCAN, whose gap is too narrow. The cell has 216 sites, on r²SCAN's lattice, with a shifted 2×2×2 k-mesh and smooth cutoffs centred on 390 eV (HSE06, DD-r²SCAN, HISS and r²SCAN). Each charge's start came from a search of many sites, shapes and spins in r²SCAN and HSE06, on an earlier build. HSE06 relaxed those starts. To find two states that a downhill path joins, one charge's structure is then given the other charge and relaxed. Each method relaxed both states at those spins, and followed each along the line through the minima, with closed shells kept unpolarised. Lower electronic states were searched for at both minima's structures, and not at the other points. The points take a looser SCF tolerance than the default, which moved a test's energy by under 0.2 meV. Where the carrier leaves its orbital on the defect, the difference of the two curves is extended as a straight line. Levels have Kumagai and Oba's correction (Phys. Rev. B 89, 195205), and count from that method's own band edges. Cross-sections follow Alkauskas, Yan and Van de Walle (Phys. Rev. B 90, 075202), on each method's anharmonic curves. All take HSE06's electron–phonon coupling with the bands within 26 meV of the edge, uncorrected for the cell's charge, and a point charge's Sommerfeld factor at HSE06's harmonic mean mass. That analysis is by our own code. There is no spin–orbit coupling, dispersion term, vibrational entropy or narrowing of the gap by vibrations.", "lab_check": {"result": "This kind missed most of the marks that were set before it was compared with measurements. Only its levels passed. The figures are HSE06's, mostly for Si, Ge and GaN, and no gate oxide or silicon nitride was checked.", "levels": "Passed in HSE06 and DD-r²SCAN, and missed in the other two. 55 of 57 were found, and missed by 0.13 eV on average (10% of the gap), and by up to 0.67. DD-r²SCAN's missed by 0.13, HISS's by 0.18 and r²SCAN's by 0.28. Differences within a host missed by 0.14 eV, which is 90% of their mean size, though those over 0.2 eV had the right sign in 93% of pairs. The only three in oxides (Ga₂O₃ and ZnO) were all about 0.4 eV too shallow (34 to 71% of their depth). HSE06's gaps of GaN and AlN are 8% too narrow, and the other hybrids' 5 to 16% too wide. Oxides' gaps may be further off.", "relaxation_energies": "Missed. 20 were too large by 0.17 eV on average (53% of the measured mean), as an offset and not a factor, and the other hybrids' were larger still. In GaN about 0.07 eV of that comes from how the measured ones are defined. Changes within a host were good to 28%, and those over 0.1 eV had the right sign in 96% of pairs. Ten phonon energies were 37% too low, largely as they leave out the ions beyond the cell.", "light": "Missed. All 16 energies were too low, by 0.45 eV on average (17%; DD-r²SCAN's missed by 12% and HISS's by 11%) and by up to 1.3 in ZnO, though changes over 0.2 eV within a host all had the right sign. Ten widths in GaN were within 11% on average, but their order was unreliable.", "cross_sections": "Missed badly. 30 of 44 got a value. The 16 that release under three times their relaxation energy were off by a median factor of 10, and by up to 10⁵. The other 14 were off by a median factor of about 6,000, and by up to 10¹⁰ or more, nearly all too low, as were all 7 at attractive centres.", "barriers": "Missed. The cross-sections' own had a value for only 11, which missed by 0.02 eV on average, or as much as their size. Of the 16 classical barriers on the curves, 8 were under 0.1 eV, and the rest were 0.12 to 2.3 eV. So a high barrier or a small cross-section here doesn't show that the real capture is slow."}, "known_error": "A random sample, of 69 levels of 25 defects, was repeated in HSE06 in a cell about twice as large, at one k-point. In gaps over 2 eV the levels moved by 0.3% of the gap on average, the relaxation energies by 1.5% of their mean and the barriers by 5% of theirs. In narrower gaps those were 1.3%, 7% and 27%, the last mostly in a few cases. Cross-sections typically moved under twofold, but at worst by over 10⁵ (in Ge). By the later, fuller set of those repeats, about one in nine distances between the minima, and one in seven Huang–Rhys factors, moved by 10% or more. Searching 26 crossings in all coordinates changed their barriers by about 20% of their mean, and lowered 5 by over 0.1 eV. In a small cell, VASP's HSE06 repeated 172 sums of the two relaxation energies to 0.3% of their mean in the wider gaps, and to 0.5% in the narrower. In one more it ended in another electronic state, and was 55% higher. A barrier that rests on an extended curve is rough. Searching 61 defects again, with three times the random moves, found a lower state at 7 of their 183 stable charges (4%).", "definitions": "Q is the mass-weighted distance along the straight line from the higher charge's minimum (x = 0) to the lower's (x = 1). A charge's relaxation energy is its energy at the other's structure above its own minimum. Its phonon energy is from the cell's curvature along Q about that minimum, and its Huang–Rhys factor counts the phonons in its relaxation. A barrier on the curves is the least classical energy at which the two states meet, with the carrier at its band's edge. Tunnelling or a crossing off the line can make a real activation energy far lower, and a repulsive centre's field adds to it. Marcus's is (released − λ)²/4λ, for the mean relaxation energy λ, where the two are within twofold. A capture is inverted if it releases more than the final charge's relaxation energy. Light's energies are vertical ones, between the level and that band's edge. They're given where they lie in the gap and both charges keep the carrier on the defect, and don't show that it glows. A width is at half height, for a Gaussian. It takes one vibration along the line for all those in the cell, and so is narrower than they would give wherever soft and stiff ones both take part. A cross-section is for direct capture by many phonons alone, into one final structure, and is the coefficient over √(3kT/m), with the density-of-states mass. It leaves out capture through excited or hydrogen-like states, other vibrations, Auger capture and light, so a real one can be far larger. The carrier is taken to be in its band, though many oxides trap holes by themselves. A host's atom between the sites, with an empty site beside it, has sometimes just swung aside by about 1 Å, with its bonds whole. A small v is a vacancy.", "notes_with_values_in_HSE06_unless_they_name_another_method": ["Some of these results are doubtful; see the notes after them."], "band_gap_eV": {"HSE06": 5.29, "DD-r²SCAN": 5.59, "HISS": 6.02, "r²SCAN": 4.36}, "level_above_valence_band_eV": {"HSE06": 0.9, "DD-r²SCAN": 1.01, "HISS": 1.09, "r²SCAN": 0.58}, "distance_between_the_minima_u½Å": {"HSE06": 0.38, "DD-r²SCAN": 0.38, "HISS": 0.41, "r²SCAN": 0.23}, "longest_move_of_an_atom_Å": {"HSE06": 0.05, "DD-r²SCAN": 0.05, "HISS": 0.06, "r²SCAN": 0.02}, "states": [{"charge": 0, "net_spin_μB": 1, "structure_in_HSE06": "One Al lies on a 4-fold site of C, with 4 C at 1.77 to 1.85 Å.", "relaxation_is_a_rough_one_from_an_extended_curve_in": "r²SCAN", "relaxation_energy_eV": {"HSE06": 0.2, "DD-r²SCAN": 0.21, "HISS": 0.28, "r²SCAN": 0.07}, "phonon_energy_meV": {"HSE06": 108, "DD-r²SCAN": 110, "HISS": 113, "r²SCAN": 105}, "Huang_Rhys_factor": {"HSE06": 1.8, "DD-r²SCAN": 1.9, "HISS": 2.4, "r²SCAN": 0.67}}, {"charge": -1, "net_spin_μB": 0, "structure_in_HSE06": "One Al lies on a 4-fold site of C, with 4 C at 1.77 Å.", "relaxation_energy_eV": {"HSE06": 0.25, "DD-r²SCAN": 0.26, "HISS": 0.32, "r²SCAN": 0.09}, "phonon_energy_meV": {"HSE06": 123, "DD-r²SCAN": 125, "HISS": 129, "r²SCAN": 122}, "Huang_Rhys_factor": {"HSE06": 2.0, "DD-r²SCAN": 2.1, "HISS": 2.5, "r²SCAN": 0.75}}], "electron_capture": {"reaction": "Al_C(0) + e⁻ → Al_C(-1)", "centre": "neutral", "energy_released_eV": {"HSE06": 4.4, "DD-r²SCAN": 4.57, "HISS": 4.92, "r²SCAN": 3.78}, "barrier_on_the_curves_eV": {"HSE06": "over 2.5", "DD-r²SCAN": "over 2.5", "HISS": "over 2.5", "r²SCAN": "over 2.5"}, "Marcus's_barrier_eV": {"HSE06": "over 2.5", "DD-r²SCAN": "over 2.5", "HISS": "over 2.5", "r²SCAN": "over 2.5"}, "emitted_light_eV": {"HSE06": 4.15, "DD-r²SCAN": 4.31, "HISS": 4.61, "r²SCAN": 3.69}, "its_width_at_0_K_eV": {"HSE06": 0.41, "DD-r²SCAN": 0.43, "HISS": 0.47, "r²SCAN": 0.26}, "absorbed_light_that_frees_the_carrier_eV": {"HSE06": 4.59, "DD-r²SCAN": 4.79, "HISS": 5.2}, "doubts_on_the_cross_section": "In HSE06 the capture releases over three times its relaxation energy, where one vibration gives far too little, and other routes usually take over.", "direct_multiphonon_cross_section_at_300_K_cm²": {"HSE06": "under 1e-24", "DD-r²SCAN": "under 1e-24", "HISS": "under 1e-24", "r²SCAN": "under 1e-24"}, "in_HSE06": {"coupling_eV_per_u½Å": 0.07, "coupling_taken_at": "Al_C(0)", "Sommerfeld_factor_at_300_K": 1.0}}, "hole_capture": {"reaction": "Al_C(-1) + h⁺ → Al_C(0)", "centre": "attractive", "energy_released_eV": {"HSE06": 0.9, "DD-r²SCAN": 1.01, "HISS": 1.09, "r²SCAN": 0.58}, "barrier_rests_on_an_extended_curve_in": "HISS and r²SCAN", "barrier_on_the_curves_eV": {"HSE06": "not found, as the level stops moving", "DD-r²SCAN": "not found, as the level stops moving"}, "Marcus's_barrier_eV": {"HSE06": 0.52, "DD-r²SCAN": 0.64, "HISS": 0.54, "r²SCAN": 0.77}, "emitted_light_eV": {"HSE06": 0.7, "DD-r²SCAN": 0.8, "HISS": 0.82}, "its_width_at_0_K_eV": {"HISS": 0.41}, "absorbed_light_that_frees_the_carrier_eV": {"HSE06": 1.15, "DD-r²SCAN": 1.27, "HISS": 1.41, "r²SCAN": 0.67}, "doubts_on_the_cross_section": "An attractive centre often captures much faster through its hydrogen-like states.", "direct_multiphonon_cross_section_at_300_K_cm²": {"HISS": 2.5e-15}, "in_HSE06": {"coupling_eV_per_u½Å": 0.24, "coupling_taken_at": "Al_C(0)", "Sommerfeld_factor_at_300_K": 16.0}}, "agreement_between_methods": {"the_level_lies": {"in the gap's lower half": "HSE06, DD-r²SCAN, HISS and r²SCAN"}, "the_lower_barrier_on_the_curves_is": {"the hole's": "HISS and r²SCAN"}, "the_electron's_capture_is": {"inverted": "HSE06, DD-r²SCAN, HISS and r²SCAN"}, "the_hole's_capture_is": {"inverted": "HSE06, DD-r²SCAN, HISS and r²SCAN"}, "range_of_λ_among_the_hybrids_as_percent_of_its_mean": 30}, "atoms_in_HSE06": {"orbital_that_takes_the_carrier": "By Löwdin's projections at x = 0.5 and one k-point, which can make like atoms differ, it has 35% on C4 (mostly p) and 7% on Al1 (mostly p), and 9% on the half of the atoms that is furthest from the defect.", "bonds_and_near_distances_that_change_most_Å_from_0_to_-1": ["C4–Al1 1.852 → 1.774", "C10–C7 1.552 → 1.521", "C8–C12 1.552 → 1.521", "C11–C9 1.552 → 1.521", "C5–C3 1.518 → 1.501", "C6–C2 1.518 → 1.501"], "columns": "atom | place at x = 0, in Å from the defect's middle | move to x = 1, in Å | moments at x = 0 and 1, in μB", "nearest_atoms": ["Al1 | 0.00 0.00 0.00 | 0.02 0.02 0.02 | 0.09 0.00", "C1 | -1.00 1.06 -1.00 | -0.01 -0.02 -0.01 | 0.03 0.00", "C2 | -1.00 -1.00 1.06 | -0.01 -0.01 -0.02 | 0.03 0.00", "C3 | 1.06 -1.00 -1.00 | -0.02 -0.01 -0.01 | 0.03 0.00", "C5 | 0.04 -1.79 -1.79 | 0.00 -0.01 -0.01 | 0.01 0.00", "C6 | -1.79 -1.79 0.04 | -0.01 -0.01 0.00 | 0.01 0.00", "C7 | 0.01 1.82 1.82 | 0.02 0.01 0.01 | 0.04 0.00", "C8 | 1.82 1.82 0.01 | 0.01 0.01 0.02 | 0.04 0.00", "C9 | 1.82 0.01 1.82 | 0.01 0.02 0.01 | 0.04 0.00", "C10 | 0.91 2.71 2.71 | -0.01 0.00 0.00 | 0.04 0.00", "C11 | 2.71 0.91 2.71 | 0.00 -0.01 0.00 | 0.04 0.00", "C12 | 2.71 2.71 0.91 | 0.00 0.00 -0.01 | 0.04 0.00"]}, "curves_in_HSE06": {"columns": "x | Q in u½Å | the cell's energy in eV above its own minimum, of Al_C(0) | of Al_C(-1). Brackets mark a point that the curve leaves out, as one charge's electrons are changing their state there or before it, and a dash one that wasn't obtained.", "points": ["-3.87 | -1.48 | 2.575 | 4.627", "-2.76 | -1.05 | 1.380 | 2.952", "-1.76 | -0.67 | 0.584 | 1.685", "-0.82 | -0.31 | 0.133 | 0.779", "0.00 | 0.00 | 0.000 | 0.247", "0.25 | 0.10 | 0.013 | 0.141", "0.50 | 0.19 | 0.052 | 0.064", "0.75 | 0.29 | 0.118 | 0.016", "1.00 | 0.38 | (0.196) | 0.000", "1.74 | 0.66 | (0.313) | 0.150", "2.47 | 0.94 | – | 0.617", "3.17 | 1.21 | – | 1.418", "3.88 | 1.48 | – | 2.620"]}, "host_crystal": {"primitive_cell_Å": ["0.0000 1.7799 -1.7799", "-1.7799 -1.7799 0.0000", "0.0000 1.7799 1.7799"], "supercell_matrix": [[-3, 0, 3], [-3, 0, -3], [-3, -6, -3]], "nearest_image_Å": 10.7, "means_over_directions_in_r²SCAN": {"optical_permittivity": 5.78, "static_permittivity": 5.78}, "masses_of_one_band_and_valley_in_HSE06": {"electron": {"density_of_states": 0.48, "harmonic_mean": 0.37}, "hole": {"density_of_states": 0.61, "harmonic_mean": 0.33}}}, "notes_on_the_results": {"notes_with_values_in_HSE06_unless_they_name_another_method": ["In HSE06 and DD-r²SCAN the level stops moving along the line before it reaches the valence band. An excited state, which an extended curve may follow, or other motions could still take it there, so this doesn't show that holes are captured slowly.", "In HSE06 and DD-r²SCAN the carrier changes its orbital on the defect between the minima. The curves keep to one orbital, so barriers beyond that change are less sure."]}, "run_times": ["HSE06 relaxation and search for lower electronic states in our DFT code, 3 runs (216 atoms): 18 to 22 s each on one H200.", "HSE06 in our DFT code: both charges' relaxations, the points of both curves, and the searches for lower electronic states (216 atoms): 177 s on one H200.", "HSE06 relaxation of the perfect supercell, and band edges in the primitive cell, in our DFT code (216 atoms): 9 s on one H200.", "HSE06 electron–phonon couplings with the band edges in our DFT code (216 atoms): 86 s on one H200.", "DD-r²SCAN in our DFT code: both charges' relaxations, the points of both curves, and the searches for lower electronic states (216 atoms): 228 s on one H200.", "DD-r²SCAN relaxation of the perfect supercell, and band edges in the primitive cell, in our DFT code (216 atoms): 15 s on one H200.", "HISS in our DFT code: both charges' relaxations, the points of both curves, and the searches for lower electronic states (216 atoms): 184 s on one H200.", "HISS relaxation of the perfect supercell, and band edges in the primitive cell, in our DFT code (216 atoms): 27 s on one H200.", "r²SCAN in our DFT code: both charges' relaxations, the points of both curves, and the searches for lower electronic states (216 atoms): 726 s on 32 vCPUs (Intel Xeon).", "r²SCAN relaxation of the perfect supercell, and band edges in the primitive cell, in our DFT code (216 atoms): 27 s on 32 vCPUs (Intel Xeon)."]}